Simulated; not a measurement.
{"formula": "GaGeV8S16", "space_group": "P-4m2", "property": "magnetic ordering temperature, exchange couplings and magnons", "method": {"name": "r²SCAN fit to collinear orders' energies, with a classical Monte Carlo", "program": "The DFT code and UppASD 6.0.2", "known_error": "On insulators in our tests, it came within a quarter of the measured ordering temperature for 8 of 17, and was mostly too high."}, "notes": ["These values belong to the calculated collinear order, which may well not be the real one, and another order would have others.", "The couplings are from the energies of collinear orders, with the relaxed crystal held. 12 runs were made, in cells of up to 52 atoms, of which 3 are left out, for moments that changed their sizes or directions. The k-meshes have 27 to 36 points. The order's distortion, which is averaged out of the structure, is left out of these runs too. It lowers the calculated order, so the model can understate that order's stability and its ordering temperature.", "They are fitted to E = −Σ J e·e over pairs of unit vectors, so a positive J favours parallel spins. There are 7 couplings, out to 4.0 Å, which take in those of longer bonds. They have as many terms as there are energies, so nothing tests the fit.", "The model leaves out anisotropy, which can hold a collinear order against a small gain.", "The Curie–Weiss temperature is much rougher than an ordering temperature, and can have the wrong sign where couplings compete.", "A coupling's neighbours are the number of such pairs that an atom of its first site has, on average.", "An element's sites are numbered as they come in the structure.", "The remaining notes are on the crystal's structure and ground state.", "r²SCAN can choose the wrong magnetic order, or give one to a crystal that really has none."], "caution": "Some of these results are doubtful; see the notes after them.", "values": {"curie_temperature_K": null, "mean_field_temperature_K": 429, "curie_weiss_temperature_K": -1.5, "model_keeps_the_order": false, "magnon_bandwidth_meV": null, "mean_spins_within_spheres_μB": {"V1": 1.4, "V2": 1.2}, "chief_couplings": [{"pair": "V2–V2", "distance_Å": 2.89, "neighbours": 1, "spins": "parallel", "J_meV": 47.0}, {"pair": "V2–V2", "distance_Å": 2.89, "neighbours": 2, "spins": "parallel", "J_meV": 16.9}, {"pair": "V2–V2", "distance_Å": 4.0, "neighbours": 1, "spins": "parallel", "J_meV": 29.8}, {"pair": "V1–V1", "distance_Å": 2.98, "neighbours": 2, "spins": "half opposed", "J_meV": -5.3}, {"pair": "V1–V1", "distance_Å": 2.99, "neighbours": 1, "spins": "opposed", "J_meV": -34.6}, {"pair": "V1–V1", "distance_Å": 3.91, "neighbours": 1, "spins": "opposed", "J_meV": -49.4}, {"pair": "V1–V2", "distance_Å": 3.96, "neighbours": 2, "spins": "half opposed", "J_meV": 4.3}]}, "structure": {"cell": {"a": 6.9, "c": 9.719}, "sites": [["Ga", "1a", 0, 0, 0], ["Ge", "1c", 0.5, 0.5, 0.5], ["V", "4j", 0.2169, 0, 0.3924], ["V", "4k", 0.2901, 0.5, 0.8956], ["S", "4j", 0.2535, 0, 0.6262], ["S", "4j", 0.2745, 0, 0.1337], ["S", "4k", 0.2348, 0.5, 0.6357], ["S", "4k", 0.2434, 0.5, 0.1289]], "relaxed_in": "r²SCAN", "starting_structure": "a calculated one from the Materials Project"}, "ground_state": {"method": "r²SCAN", "program": "dft", "energy_above_hull_meV_per_atom": 2, "magnetic_order": "ferrimagnetic"}, "notes_on_the_results": {"notes": ["Those differ slightly, which adds to the error of any difference between the runs, and can by itself fail a check.", "All of one atom's couplings add up to: V1 +84.0, V2 +111 meV. In such a sum each counts as positive where it favours this order. In the model, parallel spins lie 40 meV per spin above this order, with the structure held.", "Cooled in UppASD, the model ends in a spiral or canted state, 0.11 meV per spin below this order. That gain is 0.2% of the cooled state's energy. In that state the V1–V2 pairs at 3.96 Å that are opposed in this order have a mean cosine of +0.06, and the V1–V2 pairs at 3.96 Å that are parallel in this order have a mean cosine of +0.05.", "In a classical Monte Carlo (UppASD) the cooled state orders at 106 K, against 429 K in mean field. Since that state isn't the collinear order that was calculated, only the mean-field figure, which is nearly the same for both, is given as a value. In one direction its order has next to no stiffness, since its layers or chains are hardly coupled or since couplings cancel, and a lone layer or chain of such spins never quite orders. So the Monte Carlo's figure is only an estimate: the temperature at which the order spreads across the finite sample that was simulated, or across one of its layers. Whether and where the real crystal orders would depend on its anisotropy and on quantum fluctuations, which are left out. In a ferrimagnet the Curie–Weiss temperature describes only the susceptibility far above the transition, and says little about the transition itself.", "With the same couplings, quantum spins that all had one S would have mean-field and Curie–Weiss temperatures (S + 1)/S times as large as these classical ones. But the model's moments differ in size, and if the real spins do too, no such factor holds.", "The remaining notes are on the crystal's structure and ground state.", "In its magnetic order, a distortion strains the crystal by up to 0.3% and shifts atoms by up to 0.03 Å, which is averaged out in the structure that is given.", "Calculated moments can open a gap as narrow as this crystal's in one that is really a metal, as r²SCAN's do in TaSe₂, though a real gap may also be wider."]}, "run_times": {"this_property": ["r²SCAN single point, 10 runs (spin-polarised): from 11 s to 52 s (both of those: 52 atoms, 3×3×3 k-mesh) on 16 vCPUs (AMD EPYC), summing to 4.8 min.", "r²SCAN single point, 2 runs (26 atoms, 36 k-points, spin-polarised): 41 to 49 s each on 4 vCPUs (AMD EPYC).", "r²SCAN single point, 3 runs (spin-polarised): from 43 s (26 atoms, 36 k-points) to 3.5 min (52 atoms, 3×3×3 k-mesh) on 16 vCPUs (AMD EPYC), summing to 5.0 min.", "UppASD, classical Heisenberg Monte Carlo temperature scan with the model's ground state (8 spins and 24 couplings per cell, supercells of some thousands of spins): 84 s on 16 vCPUs (Intel Xeon).", "Together these used 3.1 vCPU-hours."]}}